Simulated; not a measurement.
{"formula": "BaMn2F6", "space_group": "P-31m", "property": "magnetocrystalline anisotropy and orbital moments", "method": {"name": "r²SCAN with spin–orbit coupling, in the projected form, by second variation", "program": "dft", "known_error": "On insulators with first-row d³ or high-spin d⁵ ions in our tests, it missed the measured anisotropy by up to 0.35 meV per magnetic atom. On eight of those in the DFT code, second variation missed by up to 0.13 meV, which was half of that crystal's measured value, and gave the wrong sign for one with a tiny anisotropy. r²SCAN has no unique form for spins that can tilt. On 60 random magnets with small cells, in the DFT code but with older PAW data and coarser k-meshes, the spin–orbit part in its multicollinear form, which we trust less, differed from the projected form's by a median of 21%, and had the other sign for 6. In the projected form, second variation came within 10% of self-consistent runs for 56 of the 58 of those that had both."}, "notes": ["These values belong to the calculated collinear order, which may well not be the real one, and another order would have others.", "The anisotropy is for 0 K, and includes the dipolar energy. We haven't tested the orbital moments against measurements.", "The remaining notes are on the crystal's structure and ground state.", "In our tests on five chlorides and bromides, the gap in r²SCAN with a U was up to 1.5 eV too narrow. We have tested no fluoride, whose gap may be several eV too narrow.", "r²SCAN+U can choose the wrong magnetic order, or give one to a crystal that really has none."], "caution": "Some of these results are doubtful; see the notes after them.", "values": {"anisotropy_constant_MJ_per_m3": -0.15, "anisotropy_energy_meV_per_magnetic_atom": -0.07, "easy_plane_at_right_angles_to": "c", "direction_is_clear_of_the_known_error": false, "field_that_turns_it_out_of_the_plane_T": 0.48, "spin_magnetisation_T": 0.77, "orbital_moments_μB": {"spins along c": {"Mn": 0.002}, "spins along [1 −1 0]": {"Mn": 0.002}}}, "structure": {"cell": {"a": 5.602, "c": 5.535}, "sites": [["Ba", "1a", 0, 0, 0], ["Mn", "2d", "1/3", "2/3", 0.5], ["F", "6k", 0.3701, 0, 0.2901]], "relaxed_in": "r²SCAN+U (U = 1.7 eV on Mn)", "starting_structure": "a calculated one from the Alexandria database"}, "ground_state": {"method": "r²SCAN+U", "program": "dft", "energy_above_hull_meV_per_atom": 26, "magnetic_order": "ferromagnetic", "kind_of_order_is_decided_in_this_method": false}, "notes_on_the_results": {"notes": ["Spin–orbit coupling is added to the collinear state by second variation. In r²SCAN the spin moments within atomic spheres are Mn 4.25, F 0.07 μB. This calculation leaves out the U, so its moments and gap differ from the ground state's. Without spin–orbit coupling, and on a rough k-mesh, the gap is about 2.8 eV.", "The spins come out lying in the plane at right angles to c. Along c they cost 0.070 meV per magnetic atom more, so K = −0.148 MJ/m³. In our tests on insulators semilocal functionals have missed by as much as this K, so which direction is easiest is in some doubt.", "In meV per magnetic atom, the energy along [1 −1 0] less that along c is made of +0.008 from spin–orbit coupling in second variation and −0.077 from the dipolar fields between the atoms (without a sample's shape). Half the change in each element's spin–orbit energy is Ba +0.000, Mn +0.005, F +0.003. That splits what two elements cause together equally between them, and would add up to the first part if second order were exact.", "Orbital moments are means over a site's atoms, projected on orthogonalised (Löwdin) atomic orbitals, in second variation, and positive where parallel to the atom's spin.", "As a magnet it has no easy axis, and so no magnetic hardness.", "The dipolar part is summed over the spin density of the run without spin–orbit coupling. It leaves out each atom's field on itself, taking an atom to be all the points that lie nearest to it. With touching spheres as the atoms, it would be −0.073 meV per magnetic atom, in place of −0.077.", "In its projected form, r²SCAN sees the spin density only along the direction that is being tested, so a tilt of the spins away from that direction has no exchange field.", "The finest k-mesh has 512 points, with a smearing of 0.05 eV. The directions are compared by their free energies at that smearing. The PAW data and the cutoff, of 627 eV, are the defaults of the DFT code.", "The remaining notes are on the crystal's structure and ground state.", "The magnetic order is undecided, since the lowest states are too close to rank with confidence.", "The gap depends on the order: in r²SCAN+U and on the same k-points, another state, with opposed spins and no net moment, has a gap that is 0.25 eV wider."]}, "run_times": {"this_property": ["r²SCAN single point (9 atoms, 4×4×4 k-mesh, spin-polarised): 14 s on 4 vCPUs (Intel Xeon).", "NumPy and SciPy, dipolar sum over the spin density: 8 s on 4 vCPUs (Intel Xeon).", "r²SCAN single point with force-theorem magnetic anisotropy, continued from the converged state (9 atoms, 4×4×4 k-mesh, 8×8×8 k-mesh for the non-self-consistent bands, spin-polarised): 2.0 min on 4 vCPUs (Intel Xeon).", "Together these used 9.3 vCPU-minutes."]}}